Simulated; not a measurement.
{"formula": "Ce3NdY2N6", "space_group": "C2/m", "property": "magnetic ground state among collinear orders", "method": {"name": "r²SCAN", "program": "our DFT code", "known_error": "On compounds of Ce, Yb and the actinides in our tests, it told rightly whether a magnet has a net moment or is an antiferromagnet in 29 of 41, and gave moments to 30 of 43 that have no magnetic order. Its competing phases and elements may have used any of our builds. Put on one zero, their energies agreed within 0.13 meV per atom in nine of ten, but about one magnetic run in fifty ended in another state."}, "notes": ["The moments are spins alone, and a site's is that within a sphere whose radius is about 0.4 of its atom's shortest bond.", "A label such as Ce1 counts that element's sites, in the structure's order.", "Nd is calculated as trivalent, with its 4f electrons held in the core, so their moment and levels are left out. Its PAW file is pslibrary's, regenerated with an added f projector that was set by agreement with VASP.", "r²SCAN leaves the 4f electron of trivalent Ce at the Fermi level, which can make an insulator a metal. A partly filled 4f shell has several states in r²SCAN, and a calculation can end in one that is up to 0.1 eV per atom above the lowest.", "r²SCAN can give a metal moments that are too large, or that the real one lacks, and can choose the wrong order.", "The moment on Ce is the spin alone, without the orbital moment, which opposes the spin and is usually larger."], "caution": "Some of these results are doubtful; see the notes after them.", "structure": {"cell": {"a": 6.158, "b": 10.665, "c": 6.161, "beta": 109.44}, "sites": [["Ce", "2a", 0, 0, 0], ["Ce", "4g", 0, 0.333, 0], ["Nd", "2d", 0, 0.5, 0.5], ["Y", "4h", 0, 0.1665, 0.5], ["N", "4i", 0.2395, 0, 0.749], ["N", "8j", 0.2448, 0.1716, 0.2493]], "relaxed_in": "r²SCAN", "starting_structure": "a calculated one from the Alexandria database"}, "values": {"magnetic_order_without_the_4f_moments_of_Nd": "antiferromagnetic", "kind_of_order_is_decided_in_this_method": false, "net_moment_without_the_4f_moments_of_Nd_μB_per_formula_unit": 0.0, "site_moments_without_the_4f_moments_of_Nd_μB": {"Ce1": [0.51, -0.51], "Ce2": [0.52, -0.52]}, "list_of_orders": [{"order": "the ground state's order (spins opposed in none of the Ce1–Ce2 pairs at 3.56 Å and 1/4 of the Ce1–Ce1 pairs at 6.16 Å)", "energy_meV_per_magnetic_atom": -3.6}, {"order": "parallel spins", "energy_meV_per_magnetic_atom": 0}, {"order": "spins opposed in 1/3 of the Ce1–Ce2 pairs at 3.56 Å and half of the Ce1–Ce1 pairs at 6.16 Å", "energy_meV_per_magnetic_atom": 9.4}, {"order": "spins opposed in all of the Ce1–Ce2 pairs at 3.56 Å and none of the Ce1–Ce1 pairs at 6.16 Å", "energy_meV_per_magnetic_atom": 15.5}]}, "ground_state": {"method": "r²SCAN", "program": "our DFT code", "energy_above_hull_meV_per_atom": 16}, "notes_on_the_results": {"notes": ["By their coarse meshes of k-points, the list's energies can be several meV off.", "The magnetic order is undecided, since the lowest states are too close to rank with confidence. One of them has a net moment of 1.9 μB per formula unit, and the values are for another. Spins are parallel out to 3.56 Å, and opposed in 1/4 of the Ce1–Ce1 pairs at 6.16 Å and in 2/5 of the Ce2–Ce2 pairs at 6.16 Å. The spins form alternating (001) layers, 5.8 Å apart.", "This is the lowest state found from 16 collinear starts. The list's distances and energies, per Ce, are from rougher runs with fewer k-points, on the structure relaxed from parallel spins. With the full k-points, and relaxed only where that promised a gain, this state lies 2.9 meV per Ce below parallel spins. Relaxing this order promised next to no gain, so its structure is the one to which the parallel start relaxed. The list leaves out further states, from +9.6 up."]}}